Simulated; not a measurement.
{"formula": "Cs2BaCeSe4", "space_group": "P2/m", "property": "relaxed structure and formation energy", "method": {"name": "r²SCAN+rVV10", "program": "dft", "known_error": "On compounds with a large volume per atom in our tests, it missed measured formation enthalpies by 0.06 eV per atom and volumes by 1.7% on average. Its competing phases and elements may have used any of our builds. Put on one zero, their energies agreed within 0.13 meV per atom in nine of ten, but about one magnetic run in fifty ended in another state."}, "notes": ["A learned potential took the relaxation's first steps, and DFT finished it. No distortion of lower symmetry was looked for, except any that an order of spins or orbitals brings, so the crystal may be unstable against one.", "The hull is built from a list of measured and predicted phases of these elements, in the same method. Most of those were relaxed by a learned potential and then loosely by DFT, which in a few left the potential's cell as it was.", "A label such as Cs1 counts that element's sites, in the structure's order.", "The formation energy is relative to bcc Cs, bcc Ba, fcc Ce and trigonal Se.", "Our list of phases has no other structure of this formula, so none was compared.", "r²SCAN leaves the 4f electron of trivalent Ce at the Fermi level, which can make an insulator a metal. A partly filled 4f shell has several states in r²SCAN, and a calculation can end in one that is up to 0.1 eV per atom above the lowest."], "caution": "Some of these results are doubtful; see the notes after them.", "values": {"formation_energy_eV_per_atom": -1.878, "energy_above_hull_meV_per_atom": 30, "cohesive_energy_eV_per_atom": 4.25, "band_gap_eV": 0.81, "gap_is_direct": false, "least_direct_gap_eV": 0.85, "density_g_per_cm3": 4.85, "volume_Å3_per_atom": 36.74, "magnetic_order": "none", "dimensions_of_bonding": 3, "is_polar": false, "nearest_neighbours_Å": {"Ce–Se": 2.83, "Ba–Se": 3.22, "Cs–Se": 3.52}, "neighbours": {"Cs1": "6 Se (4 at 3.76 and 2 at 3.86 Å) [CsSe₆ octahedron, angles 73 to 107°]", "Cs2": "6 Se (2 at 3.52 and 4 at 3.53 Å)", "Ba": "6 Se (4 at 3.22 and 2 at 3.24 Å) [BaSe₆ octahedron, angles 78 to 102°]", "Ce": "6 Se (2 at 2.83 and 4 at 2.95 Å) [CeSe₆ octahedron, angles 81 to 99°]", "Se1": "1 Ce at 2.83 Å, 2 Ba at 3.22 Å and 3 Cs (2 at 3.53 and 1 at 3.86 Å)", "Se2": "2 Ce at 2.95 Å, 1 Ba at 3.24 Å and 3 Cs (1 at 3.52 and 2 at 3.76 Å)"}, "lowest_mixture_of_other_formulas": [{"formula": "Cs3BaCe2Se6", "space_group": "C2/m", "share_of_atoms": 0.75, "formation_energy_eV_per_atom": -1.949, "structure_is_from": "Alexandria"}, {"formula": "BaSe", "space_group": "Fm-3m", "share_of_atoms": 0.125, "formation_energy_eV_per_atom": -2.395, "structure_is_from": "the Materials Project"}, {"formula": "Cs2Se2", "space_group": "Pbam", "share_of_atoms": 0.125, "formation_energy_eV_per_atom": -1.179, "structure_is_by_analogy": true}], "energy_above_that_mixture_meV_per_atom": 30}, "structure": {"cell": {"a": 7.921, "b": 4.488, "c": 8.658, "beta": 107.26}, "sites": [["Cs", "1a", 0, 0, 0], ["Cs", "1e", 0.5, 0.5, 0], ["Ba", "1f", 0, 0.5, 0.5], ["Ce", "1g", 0.5, 0, 0.5], ["Se", "2m", 0.2704, 0, 0.6955], ["Se", "2n", 0.2976, 0.5, 0.3118]], "relaxed_in": "r²SCAN+rVV10", "before_relaxation": {"source": "a calculated one from the Alexandria database", "space_group": "P2/m", "cell": {"a": 8.026, "b": 4.566, "c": 8.744, "beta": 107.53}, "sites": [["Cs", "1a", 0, 0, 0], ["Cs", "1e", 0.5, 0.5, 0], ["Ba", "1f", 0, 0.5, 0.5], ["Ce", "1g", 0.5, 0, 0.5], ["Se", "2m", 0.2712, 0, 0.6939], ["Se", "2n", 0.2993, 0.5, 0.3136]]}}, "notes_on_the_results": {"notes": ["Through its 6 Se, Ba shares edges with 2 Ba and 4 Ce. Through its 6 Se, Ce shares edges with 4 Ba and 2 Ce. That count leaves out Cs.", "No moments survive from a start with parallel spins.", "The band gap is indirect, from the zone-boundary point k = (0.5, 0, −0.5) to the zone-boundary point k = (0, 0.5, 0.5). The least direct gap lies at the zone-boundary point k = (0.5, 0, −0.5). Here k is in the reciprocal axes of the conventional cell.", "At its size, the gap in r²SCAN+rVV10 is typically 20 to 40% too narrow, by our tests, and can be under half the real one.", "Its Ce comes out tetravalent, with no moment, which is doubtful in a compound without N, O, F or Cl: in our tests Ce was trivalent in all 30 such compounds that had a gap and a measured structure, though most of their formulas ask for that. So the real crystal, if it exists, may have moments on Ce, and then a narrower gap or none, whatever the method's usual error."]}, "run_times": {"relaxation_and_ground_state": ["The learned potential PET-MAD, first guess at the structure, which DFT may not use (8 atoms): 12 s on 4 vCPUs (AMD EPYC).", "r²SCAN+rVV10 single point (8 atoms, 32 k-points, spin-polarised): 11 s on 4 vCPUs (AMD EPYC).", "r²SCAN+rVV10 single point (8 atoms, 192 k-points): 10 s on 16 vCPUs (Intel Xeon).", "r²SCAN+rVV10 relaxation, 2 runs (8 atoms): 9 s (72 k-points, 6 steps) and 10 s (140 k-points, 2 steps) on 16 vCPUs (Intel Xeon).", "r²SCAN+rVV10 single point with band energies (8 atoms, 80 k-points, bands at 139 k-points): 14 s on 16 vCPUs (Intel Xeon).", "r²SCAN+rVV10 single point with band energies (8 atoms, 80 k-points, bands at 25 k-points): 22 s on 4 vCPUs (Intel Xeon).", "Together these used 14 vCPU-minutes."]}}